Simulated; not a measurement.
{"formula": "MgCdSe2", "space_group": "Cm", "property": "Bader charges", "method": {"name": "r²SCAN+rVV10, with Bader's analysis of the density", "program": "our DFT code", "known_error": "In our tests on over 100 crystals, our DFT code's and VASP's mean charges of an element differed by 0.01 e in the median, and by about 0.3 e at most, in perchlorates, where our DFT code's match a calculation with all the electrons."}, "notes": ["Sites are numbered by element in the order of the structure's list, and are given only where an element's atoms differ by 0.05 e or more.", "A Bader charge is not an oxidation state: in a salt it's usually smaller, and in an alloy it also counts how the atoms share the space.", "Our own script averages the atoms' charges, and gives any maximum of the density on a bond between two like atoms of a non-metal or metalloid to those atoms.", "The remaining notes are on the crystal's structure and ground state.", "The gap in r²SCAN+rVV10 is typically 20 to 30% too narrow, by our tests."], "values": {"mean_charges_e": {"Mg": 1.65, "Cd": 0.81, "Se": -1.23}, "charges_of_unlike_sites_e": {"Se1": -1.23, "Se2": -1.03, "Se3": -1.23, "Se4": -1.43}, "mean_basin_volumes_Å3": {"Mg": 6.8, "Cd": 22.0, "Se": 39.9}}, "structure": {"cell": {"a": 14.108, "b": 4.259, "c": 7.348, "beta": 100.14}, "sites": [["Mg", "2a", 0, 0, 0], ["Mg", "2a", 0.2521, 0, 0.752], ["Cd", "2a", 0.5024, 0, 0.5028], ["Cd", "2a", 0.7501, 0, 0.2446], ["Se", "2a", 0.068, 0, 0.6984], ["Se", "2a", 0.312, 0, 0.4428], ["Se", "2a", 0.5593, 0, 0.1789], ["Se", "2a", 0.8154, 0, 0.9283]], "relaxed_in": "r²SCAN+rVV10", "starting_structure": "a calculated one from the Alexandria database"}, "ground_state": {"method": "r²SCAN+rVV10", "program": "our DFT code", "energy_above_hull_meV_per_atom": 13, "magnetic_order": "none"}, "run_times": {"this_property": ["Our DFT code, r²SCAN+rVV10 single point with Bader charges (8 atoms, 200 k-points): 37 s on 4 vCPUs (AMD EPYC)."]}}